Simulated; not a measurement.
{"formula": "SrP2", "space_group": "P2_1/c", "property": "self-trapping of a carrier as a small polaron", "of": {"carrier": "hole"}, "method": {"name": "r²SCAN supercell at one k-point, searched from several distortions in PBEsol, with the carrier's self-interaction avoided by taking its energy from an orbital of the distorted, neutral cell and its forces from a run with a twentieth of it", "program": "VASP 6.6.1, with our DFT code for the permittivities", "known_error": "In 34 cases in oxides and halides, of which only three were free holes, it agreed with measurement on whether a carrier traps itself."}, "notes": ["A starting distortion around a single atom was calculated for P, and for no other element.", "Only a few of the crystal's bonds and sites were distorted, so a trap elsewhere isn't ruled out."], "structure": {"cell": {"a": 6.152, "b": 11.947, "c": 7.499, "beta": 126.8}, "sites": [["Sr", "2a", 0, 0, 0], ["Sr", "4e", 0.2907, 0.1667, 0.6869], ["P", "4e", 0.1609, 0.6932, 0.3326], ["P", "4e", 0.2912, 0.6319, 0.9345], ["P", "4e", 0.4309, 0.6017, 0.2831]], "relaxed_in": "r²SCAN", "starting_structure": "a calculated one from the Materials Project"}, "values": {"trapping_energy_eV": 0.0}, "ground_state": {"method": "r²SCAN", "program": "our DFT code", "energy_above_hull_meV_per_atom": 0, "magnetic_order": "none"}, "notes_on_the_results": {"notes": ["The supercell has 54 atoms, and its images lie 9.9 Å apart. In that cell, at one mean-value k-point, away from Γ, VASP relaxed seven starting distortions with PBEsol, in which none bound the hole, and then the likeliest of them with r²SCAN. In r²SCAN, at that k-point, the undistorted cell's highest filled orbital is 90% on P and 10% on Sr, counting only what lies within spheres about the atoms.", "No self-trapped hole was found. From the likeliest starting structure it spread too far to count as localised in both functionals, even when the forces that it exerts on the atoms were artificially increased. So the trapping energy is given as 0. A large polaron, wider than the cell, isn't ruled out.", "The remaining notes are on the crystal's structure and ground state.", "At its size, the gap in r²SCAN is typically 20 to 40% too narrow, by our tests, and can be under half the real one."]}, "run_times": {"this_property": ["Our DFT code, r²SCAN single point (18 atoms, 20 k-points): 11 s on 4 vCPUs (AMD EPYC).", "Our DFT code, r²SCAN DFPT Γ-point phonons, permittivity and Born charges with their ground state (18 atoms, 60 k-points, further k-points of its own for the field's response): 1.9 min on 16 vCPUs (AMD EPYC)."]}}